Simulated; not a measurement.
{"formula": "CsRbTcI6", "space_group": "P312", "property": "refractive index and optical absorption", "method": {"name": "r²SCAN+rVV10 by independent particles, moved to HSE06's gap, without excitons, local fields, phonons or spin–orbit coupling", "program": "dft", "known_error": "We have no test on magnets, and in our tests on 54 other crystals with direct gaps over 1.2 eV, it missed the refractive index measured below the gap by 3% on average."}, "notes": ["In a magnet one shift for all transitions is crude, and those within an ion's own shell, which colour many such crystals, are missing. If p, d or f levels of I form a band edge, spin–orbit coupling mixes them, which can brighten a weak or forbidden transition, though not one that parity forbids.", "Spin–orbit coupling, which is left out, may change the gap and this spectrum.", "The onsets share the error of HSE06's gap. In our one test on a magnet of a 4d or 5d metal HSE06's gap was about 2 eV wider than the measured one, and in 44 magnetic insulators of 3d metals it missed by 0.7 eV on average.", "The remaining notes are on the crystal's structure and ground state.", "Without a U, the gap in r²SCAN+rVV10 of a compound with moments on an open d shell can be several times too narrow.", "With spin–orbit coupling a gap in r²SCAN+rVV10 is usually too narrow, so it needn't be nearer the real one than the gap without.", "r²SCAN+rVV10 can choose the wrong magnetic order, or give one to a crystal that really has none."], "caution": "Some of these results are doubtful; see the notes after them.", "values": {"refractive_index_at_long_wavelengths": 2.04, "electronic_permittivity": 4.17, "refractive_index_at_589_nm": 2.45, "refractive_index_at_589_nm_by_polarisation": {"across c": 2.33, "along c": 2.66}, "birefringence_at_long_wavelengths": 0.052, "birefringence_at_589_nm": 0.331, "abbe_number": null, "onset_of_direct_absorption_at_1_per_μm_eV": 2.21, "onset_above_band_gap_eV": 0.04, "onset_of_direct_absorption_at_10_per_μm_eV": 2.28, "direct_absorption_at_589_nm_per_μm": 0, "efficiency_of_an_ideal_solar_cell_0.5_μm_thick_by_direct_absorption_percent": 17.9}, "structure": {"cell": {"a": 8.601, "c": 7.074}, "sites": [["Cs", "1a", 0, 0, 0], ["Rb", "1d", "1/3", "2/3", 0.5], ["Tc", "1f", "2/3", "1/3", 0.5], ["I", "6l", 0.4099, 0.0727, 0.7271]], "relaxed_in": "r²SCAN+rVV10", "starting_structure": "a calculated one from the Alexandria database"}, "ground_state": {"method": "r²SCAN+rVV10", "program": "dft", "energy_above_hull_meV_per_atom": 140, "magnetic_order": "antiferromagnetic"}, "notes_on_the_results": {"notes": ["Every transition is moved up by 0.71 eV, which makes the least direct gap 2.20 eV, as in HSE06. The band gap in HSE06 is 2.16 eV, and without phonons nothing is absorbed between the two.", "The transition across r²SCAN+rVV10's least direct gap is weak: its Kane energy 2|p|²/m is 0.01 eV, as a mean over polarisations (0.00 across c and 0.03 along c). The first transition at that point whose mean Kane energy is 1 eV or more lies 2.67 eV higher. But absorption is strong just above that gap, so the transition across the least direct gap doesn't describe the edge.", "The polarisations' onsets lie close together: their spread, from where one reaches 1 per μm to where all do, is 0.03 eV.", "Up to 9 eV, the mean ε₂, smoothed by 0.1 eV, has 7 peaks, of which the lowest in energy and the most prominent are 2.6 at 2.4 eV, 4.0 at 2.8 eV, 5.0 at 4.9 eV and 4.8 at 5.6 eV.", "The mean index doesn't rise from 656 nm to 486, where it is 2.28 and 2.18, so it has no Abbe number.", "Sunlight (AM1.5G) offers 11.3 mA/cm² above the band gap of 2.16 eV, of which a film 500 nm thick on a mirror, with no reflection at its front, absorbs 10.4. With only the radiative loss of a perfect absorber with that gap, a film's efficiency would be 17.9%.", "The order of its spins splits polarisations that the given structure makes alike, so the spread of the onsets is unsure, and the birefringence may owe something to that order.", "The remaining notes are on the crystal's structure and ground state.", "The ground state's band edges weren't searched for again with spin–orbit coupling, so its gap with that may be too wide."]}, "run_times": {"this_property": ["HSE06 single point with band energies (18 atoms, 12 k-points, bands at 5 k-points, spin-polarised): 88 s on 32 vCPUs (AMD EPYC).", "r²SCAN+rVV10 single point with independent-particle optics (18 atoms, 48 k-points, 291 bands, k·p interpolation between the k-points, spin-polarised): 1.9 min on 16 vCPUs (AMD EPYC).", "r²SCAN+rVV10 single point with independent-particle optics (18 atoms, 48 k-points, 1 k-point for the optics, 45 empty bands, spin-polarised): 1.7 min on 16 vCPUs (Intel Xeon).", "Together these used 1.8 vCPU-hours."]}}